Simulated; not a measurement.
{"formula": "CsMnTe2", "space_group": "C2/m", "property": "altermagnetism and spin splitting", "method": {"name": "r²SCAN+rVV10", "program": "dft", "known_error": "Its classing of a given order agreed with a second analysis for all 137 antiferromagnets in our tests, so it is as sure as the calculated order and structure."}, "notes": ["In the calculated order, spins are opposed in all of the Mn–Mn pairs at 3.47 Å and in none at 3.93 Å. The real crystal's pattern can be another.", "The values leave out spin–orbit coupling.", "The remaining notes are on the crystal's structure and ground state.", "r²SCAN+rVV10 can choose the wrong magnetic order, or give one to a crystal that really has none."], "caution": "The crystal's structure or ground state is in some doubt; see the notes after the results.", "structure": {"cell": {"a": 20.655, "b": 3.93, "c": 7.182, "beta": 109.32}, "sites": [["Cs", "4i", 0.0841, 0, 0.3357], ["Mn", "4i", 0.1789, 0, 0.8822], ["Te", "4i", 0.2638, 0, 0.2728], ["Te", "4i", 0.4136, 0, 0.1362]], "relaxed_in": "r²SCAN+rVV10", "starting_structure": "a calculated one from the Alexandria database"}, "values": {"is_altermagnet": false, "largest_spin_moment_within_a_sphere_μB": 3.93}, "ground_state": {"method": "r²SCAN+rVV10", "program": "dft", "energy_above_hull_meV_per_atom": 51, "magnetic_order": "antiferromagnetic"}, "notes_on_the_results": {"notes": ["It isn't an altermagnet, since an inversion takes one spin's atoms to the other's, which makes the two spins' bands the same at every k-point. None of the orders that were searched is one.", "The remaining notes are on the crystal's structure and ground state.", "The crystal's relaxation began in space group P-1 with 8 atoms in the primitive cell, and ended within 0.03 Å of the higher symmetry of space group C2/m.", "Learned potentials relaxed some other structures of this formula and put them higher, and DFT didn't calculate them, so one may still be lower.", "Against the structure on which the magnetic orders were first compared, the lowest one's relaxation strains the crystal by up to 2.4% and shifts atoms by up to 0.08 Å.", "Calculated moments can open a gap as narrow as this crystal's in one that is really a metal, as r²SCAN's do in TaSe₂, though a real gap may also be wider."]}}